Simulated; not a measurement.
{"formula": "Pb2CrF7", "space_group": "P2_1/c", "property": "surface energy and band edges", "of": {"face": "(1 0 -2)", "termination": "F, with F at 0.31 Å, F at 0.60 Å and F at 0.73 Å beneath it as cut"}, "method": {"name": "r²SCAN+U (U = 1 eV on Cr) on a slab, with HSE06 for the band edges that are marked so", "program": "dft", "known_error": "Magnets with a gap are untested, and on ten faces of other crystals ionisation energies were on average 0.8 eV too low in r²SCAN and 0.4 eV off in HSE06, and up to 1.7 and 1.1 too low. No slab in those tests had a U."}, "notes": ["The slab was started in the crystal's magnetic order, and no other was tried at the face.", "The band edges are the crystal's own, and leave out the face's states in the gap.", "The moments are sizes, for each element's outermost atoms, however deep those lie. Each is within a sphere whose radius is about 0.4 of its atom's shortest bond, so a change in that bond at the face changes the value by that alone.", "The cut parts a slightly buckled plane of atoms, and a face that ends in the whole plane can have very different values.", "With a U, the d or f electrons at a face may have several states, and no other was sought.", "The slab is bare and stoichiometric. A learned potential (PET-OMat) chose its cut and starting positions, from which r²SCAN+U relaxed it, with its middle held. A reconstruction may have been missed.", "The remaining notes are on the crystal's structure and ground state.", "In our tests on five chlorides and bromides, the gap in r²SCAN with a U was up to 1.5 eV too narrow. We have tested no fluoride, whose gap may be several eV too narrow.", "With spin–orbit coupling a gap in r²SCAN+U is usually too narrow, so it needn't be nearer the real one than the gap without.", "r²SCAN+U can choose the wrong magnetic order, or give one to a crystal that really has none."], "caution": "The crystal's structure or ground state is in some doubt; see the notes after the results.", "structure": {"cell": {"a": 5.47, "b": 11.262, "c": 9.47, "beta": 91.2}, "sites": [["Pb", "4e", 0.2181, 0.1896, 0.0558], ["Pb", "4e", 0.241, 0.5606, 0.1376], ["Cr", "4e", 0.3008, 0.6329, 0.7055], ["F", "4e", 0.04, 0.7403, 0.7566], ["F", "4e", 0.0862, 0.0022, 0.1964], ["F", "4e", 0.1178, 0.1125, 0.505], ["F", "4e", 0.2103, 0.674, 0.5161], ["F", "4e", 0.4029, 0.5952, 0.8948], ["F", "4e", 0.4421, 0.0352, 0.8565], ["F", "4e", 0.471, 0.2368, 0.288]], "relaxed_in": "r²SCAN+U (U = 1 eV on Cr)", "starting_structure": "a measured one from the Crystallography Open Database", "slab": {"atoms": 200, "thickness_A": 18.1, "surface_cell": {"a": 11.26, "b": 14.32, "gamma": 90.0}}}, "values": {"surface_energy_J_per_m2": 0.27, "ionisation_energy_eV": 7.1, "electron_affinity_eV": 3.48, "ionisation_energy_hse06_eV": 8.05, "electron_affinity_hse06_eV": 2.97, "gap_at_face_eV": 3.46, "filled_surface_states_above_valence_top_eV": 0.15, "tensile_surface_stress_averaged_over_directions_N_per_m": 0.6, "outer_atoms_move_out_from_slab_middle_A": {"F": -0.34}, "moment_within_spheres_of_topmost_atoms_μB": {"Cr": 2.38}, "their_moment_within_spheres_in_the_crystal_μB": {"Cr": 2.39}}, "ground_state": {"method": "r²SCAN+U", "program": "dft", "energy_above_hull_meV_per_atom": 0, "magnetic_order": "ferromagnetic", "kind_of_order_is_decided_in_this_method": false}, "notes_on_the_results": {"notes": ["The cut breaks 7.4 Pb–F (2.42 to 2.51 Å) bonds per nm², besides 2.5 Pb–F (2.86 Å) contacts, for the two new faces together.", "The values leave out spin–orbit coupling, which takes the crystal's gap from 3.61 to 3.41 eV, and can move both band edges.", "The remaining notes are on the crystal's structure and ground state.", "The magnetic order is undecided, since the lowest states are too close to rank with confidence.", "The gap depends on the order: in r²SCAN+U and on the same k-points, another state, with opposed spins and no net moment, has a gap that is 0.18 eV wider.", "The ground state's band edges weren't searched for again with spin–orbit coupling, so its gap with that may be too wide."]}, "run_times": {"this_property": ["The learned potential PET-OMat, first guess at the structure, which DFT may not use (40 atoms): 11 s on 4 vCPUs (AMD EPYC).", "The learned potential PET-OMat, screening and relaxations of candidate slabs, 4 runs: from 2.8 min (at most 96 atoms, 1 face) to 17 min (at most 200 atoms, 12 faces) on 16 vCPUs (AMD EPYC), summing to 28 min.", "r²SCAN+U relaxation in a fixed cell, 7 runs (spin-polarised, cell with vacuum): from 2.0 min (80 atoms, 6 k-points, 6 steps) to 9.5 min (200 atoms, 4 k-points, 7 steps) on 16 vCPUs (Intel Xeon), summing to 34 min.", "r²SCAN+U single point, 12 runs (spin-polarised): from 19 s (40 atoms, 28 k-points) to 5.0 min (200 atoms, 4 k-points, cell with vacuum) on 16 vCPUs, summing to 21 min.", "r²SCAN+U single point with band energies, 5 runs (spin-polarised): from 18 s (40 atoms, 16 k-points, bands at 1 k-point) to 22 min (200 atoms, 4 k-points, bands at 12 k-points, cell with vacuum) on 16 vCPUs (Intel Xeon), summing to 42 min.", "HSE06 single point, 3 runs (spin-polarised): from 1.8 min (40 atoms, 8 k-points) to 17 min (120 atoms, 2 k-points, cell with vacuum) on 16 vCPUs (Intel Xeon), summing to 28 min.", "Together these used 41 vCPU-hours.", "These runs were for 4 cuts of its faces together."]}}